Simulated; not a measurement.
{"formula": "InTaO4", "space_group": "C2/m", "property": "electronic permittivity and Born charges", "method": {"name": "HSE06 perturbation theory, with the ions held, on the structure from r²SCAN", "program": "dft", "known_error": "In our tests of HSE06 on 19 crystals without moments, the electronic permittivity was typically 2% from the measured one, and at worst 35% too low."}, "notes": ["Those differ slightly, which adds to the error of any difference between the runs, and can by itself fail a check.", "The indices and the reflectance, at normal incidence, hold well below the gap and above the vibrations, and the polarisability is by Clausius and Mossotti's relation. A single permittivity is a mean over directions, and the single index and the reflectance follow from the mean electronic permittivity. The principal indices are listed lowest first, and the birefringence is their spread.", "Tensors have x along a and y in the plane of a and b, and a Born tensor is that of the atom at its site's listed position, with a row for each direction of the field. An element's sites are numbered in the structure's order.", "The structure's stability wasn't tested in HSE06.", "The values leave out spin–orbit coupling.", "The remaining notes are on the crystal's structure and ground state.", "In a wide-gap oxide of Ti, V, Nb, Ta, Mo or W, the gap in r²SCAN is typically 0 to 15% below the measured edge of absorption, by our tests."], "caution": "Some of these results are doubtful; see the notes after them.", "structure": {"cell": {"a": 13.255, "b": 3.889, "c": 6.949, "beta": 107.44}, "sites": [["In", "4i", 0.1928, 0, 0.2952], ["Ta", "4i", 0.0994, 0, 0.7135], ["O", "4i", 0.0509, 0, 0.3726], ["O", "4i", 0.1311, 0, 0.9861], ["O", "4i", 0.2465, 0, 0.6477], ["O", "4i", 0.3739, 0, 0.3069]], "relaxed_in": "r²SCAN", "starting_structure": "a calculated one from the Alexandria database"}, "values": {"electronic_permittivity": 3.71, "refractive_index": 1.93, "principal_refractive_indices": [1.88, 1.942, 1.955], "birefringence": 0.076, "reflectance_below_the_gap": 0.1, "electronic_polarisability_Å3_per_formula_unit": 9.68, "electronic_permittivity_tensor": [[3.58, 0, 0.1], [0, 3.82, 0], [0.1, 0, 3.72]], "born_charges_e": [{"site": "In", "mean": 3.62, "tensor": [[3.8, 0, -0.27], [0, 3.18, 0], [-0.03, 0, 3.89]]}, {"site": "Ta", "mean": 5.94, "tensor": [[5.21, 0, 0.81], [0, 6.98, 0], [0.42, 0, 5.64]]}, {"site": "O1", "mean": -2.4, "tensor": [[-3.73, 0, -0.68], [0, -1.12, 0], [-0.64, 0, -2.35]]}, {"site": "O2", "mean": -2.17, "tensor": [[-0.97, 0, -0.18], [0, -1.18, 0], [0.07, 0, -4.37]]}, {"site": "O3", "mean": -2.3, "tensor": [[-2.64, 0, 0.36], [0, -2.46, 0], [0.16, 0, -1.79]]}, {"site": "O4", "mean": -2.69, "tensor": [[-1.66, 0, -0.04], [0, -5.4, 0], [0.02, 0, -1.01]]}]}, "ground_state": {"method": "r²SCAN", "program": "dft", "energy_above_hull_meV_per_atom": 55, "magnetic_order": "none"}, "notes_on_the_results": {"notes": ["The field's k-mesh was a little too coarse. So HSE06's response is corrected by two thirds of the change that r²SCAN shows from that mesh to a converged one, since HSE06's electronic permittivity changed by about that share in our tests. Uncorrected, the mean electronic permittivity is 3.67.", "The remaining notes are on the crystal's structure and ground state.", "The crystal lies 55 meV per atom above another structure of this formula, a measured one (COD 4329321) in space group P2/c."]}, "run_times": {"this_property": ["HSE06 single point (12 atoms, 16 k-points): 7 s on 16 vCPUs (AMD EPYC).", "HSE06 DFPT permittivity and Born charges with their ground state (12 atoms, 16 k-points): 3.1 min on 16 vCPUs (AMD EPYC).", "r²SCAN DFPT permittivity and Born charges with their ground state (12 atoms, 16 k-points): 68 s on 4 vCPUs (AMD EPYC).", "r²SCAN DFPT permittivity and Born charges with their ground state (12 atoms, 72 k-points, further k-points of its own for the field's response): 10 s on 16 vCPUs (AMD EPYC).", "Together these used 59 vCPU-minutes."]}}